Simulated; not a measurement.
{"formula": "GaAl2N3", "space_group": "Cm", "property": "lattice thermal conductivity", "of": {"temperature_K": 300}, "method": {"name": "the phonons' Boltzmann equation with three-phonon, four-phonon and isotope scattering, and wave-like tunnelling between branches, on forces from r²SCAN", "program": "The DFT code, phono3py 4.13 and FourPhonon 1.3, with our own scripts for the force constants", "known_error": "In our test of r²SCAN near 300 K on 44 crystals that are bonded in three dimensions, it lay typically 13% above single crystals' measured values and 50% above polycrystals', and one in ten was off by a factor of 2."}, "notes": ["Ga and Al are ordered here on sites with like surroundings, over which a real sample may mix them at random. The conductivity is the ordered model's. Scattering by disorder is left out, so the disordered alloy's may be several times lower, above all where it mixes unlike masses.", "The conductivity is a mean over directions, for the perfect lattice as it is at 0 K, whether or not that survives to this temperature.", "The force constants were fitted to the forces in 142 randomly displaced supercells, with Born charges found by perturbation theory with r²SCAN.", "The strongest bonds set the cubic forces' share, which says little of a loosely held atom.", "The carriers' medians are weighted by the heat that each mode carries, and that of the free path needn't be the product of the other two. These medians follow whichever modes still carry the heat, so more scattering can raise them.", "Branches are counted from the lowest at each wavevector.", "The phonons' mesh has 630 wavevectors, and a listed mode's share of the heat is that of all its equivalent wavevectors together. The modes nearest Γ also stand for the longer waves that the mesh misses, so their shares, and those of the lowest frequencies, depend on the mesh.", "The grains' walls are taken to scatter every phonon. The values by axis within one grain have the bulk crystal's tunnelling.", "An element's sites are numbered in the order in which the structure lists them.", "Wavevectors q are in the reciprocal axes of the conventional cell.", "The remaining notes are on the crystal's structure and ground state.", "The gap in r²SCAN is typically 20 to 30% too narrow, by our tests."], "structure": {"cell": {"a": 11.475, "b": 3.131, "c": 7.414, "beta": 104.81}, "sites": [["Ga", "2a", 0, 0, 0], ["Ga", "2a", 0.3325, 0, 0.6641], ["Al", "2a", 0.0556, 0, 0.6086], ["Al", "2a", 0.3866, 0, 0.2773], ["Al", "2a", 0.6655, 0, 0.3325], ["Al", "2a", 0.7208, 0, 0.945], ["N", "2a", 0.1281, 0, 0.8691], ["N", "2a", 0.1785, 0, 0.4785], ["N", "2a", 0.4621, 0, 0.5367], ["N", "2a", 0.5144, 0, 0.1574], ["N", "2a", 0.7913, 0, 0.2067], ["N", "2a", 0.8451, 0, 0.8202]], "relaxed_in": "r²SCAN", "starting_structure": "a calculated one from the Materials Project"}, "values": {"conductivity_W_per_m_K": 130, "conductivity_by_axis_W_per_m_K": {"a": 110, "b": 160, "c": 120}, "principal_conductivities_W_per_m_K": [110, 130, 160], "isotopically_pure_conductivity_W_per_m_K": 130, "conductivity_in_100_nm_grains_W_per_m_K": 34, "conductivity_by_axis_within_one_100_nm_grain_W_per_m_K": {"a": 23, "b": 51, "c": 25}, "frequency_below_which_heat_is_carried_in_100_nm_grains_cm-1": {"50%": 193, "90%": 376}, "percent_of_heat_by_the_lowest_three_branches_in_100_nm_grains": 43, "lattice_thermal_diffusivity_mm2_per_s": 53, "isochoric_heat_capacity_MJ_per_m3_K": 2.45, "heat_carriers": {"median_free_path_nm": 620, "median_speed_km_per_s": 5.0, "median_lifetime_ps": 100, "percent_of_heat_capacity_that_carries_half_the_heat": 0.78}, "frequency_below_which_heat_is_carried_cm-1": {"50%": 99, "90%": 278}, "percent_of_heat_by_frequency_cm-1": {"0 to 50": 11, "50 to 100": 39, "100 to 150": 25, "150 to 200": 8, "200 to 250": 4, "250 to 300": 5, "300 to 350": 4, "over 350": 4}, "percent_of_heat_by_branch": {"1": 30, "2": 28, "3": 21, "4": 3, "5": 2, "6": 1, "7 to 36": 15}, "modes_that_carry_the_most_heat": [{"branch": 2, "at": "q = (0, 1/15, 0)", "equivalent_wavevectors": 2, "frequency_cm-1": 39, "speed_km_per_s": 5.5, "lifetime_ps": 750, "percent_of_heat": 2.9}, {"branch": 1, "at": "q = (0, 0, 1/7)", "equivalent_wavevectors": 2, "frequency_cm-1": 35, "speed_km_per_s": 5.2, "lifetime_ps": 860, "percent_of_heat": 2.7}, {"branch": 3, "at": "q = (0, 1/15, 0)", "equivalent_wavevectors": 2, "frequency_cm-1": 67, "speed_km_per_s": 9.0, "lifetime_ps": 260, "percent_of_heat": 2.7}, {"branch": 3, "at": "q = (0, 0, 1/7)", "equivalent_wavevectors": 2, "frequency_cm-1": 62, "speed_km_per_s": 9.2, "lifetime_ps": 270, "percent_of_heat": 2.6}, {"branch": 3, "at": "q = (0, 1/15, 1/7)", "equivalent_wavevectors": 4, "frequency_cm-1": 90, "speed_km_per_s": 8.8, "lifetime_ps": 150, "percent_of_heat": 2.5}, {"branch": 2, "at": "q = (0, 0, 1/7)", "equivalent_wavevectors": 2, "frequency_cm-1": 37, "speed_km_per_s": 5.7, "lifetime_ps": 580, "percent_of_heat": 2.1}, {"branch": 3, "at": "q = (1/3, 0, 0)", "equivalent_wavevectors": 2, "frequency_cm-1": 90, "speed_km_per_s": 8.6, "lifetime_ps": 160, "percent_of_heat": 2.1}, {"branch": 2, "at": "q = (0, 1/15, 1/7)", "equivalent_wavevectors": 4, "frequency_cm-1": 54, "speed_km_per_s": 5.1, "lifetime_ps": 350, "percent_of_heat": 2.1}], "heat_capacity_weighted_anharmonic_linewidth_percent_of_frequency": 0.26, "cubic_forces_at_classical_thermal_displacements_percent_of_harmonic": 12, "four_phonon_percent_of_heat_carrying_phonons_scattering": 2, "tunnelling_percent_of_conductivity": 0}, "ground_state": {"method": "r²SCAN", "program": "dft", "energy_above_hull_meV_per_atom": 6, "magnetic_order": "none"}, "notes_on_the_results": {"notes": ["The direction of the lowest principal value lies 28° from a.", "The conductivity would be 2% higher without four-phonon scattering, and 2% lower in the relaxation-time approximation.", "Our own correction for the longest sound waves, which phono3py's mesh samples poorly, gives 16% of the conductivity.", "By the fitted force constants, the lowest optical mode at Γ is 164 cm⁻¹, moving the atoms mostly along b, with 87% of its kinetic energy on Ga (48% on Ga2 and 39% on Ga1) and 10% on N; and the lowest mode of the waves that double the cell, at q = (0, 0, 1/2), is 107 cm⁻¹, moving the atoms mostly along b, with 70% of its kinetic energy on Ga (37% on Ga1 and 33% on Ga2), 17% on N and 12% on Al.", "A separate calculation of its harmonic spectrum, by frozen waves, found no imaginary mode at its own wavevectors."]}, "run_times": {"this_property": ["Drawing of randomly displaced supercells: 2 s on 4 vCPUs (Intel Xeon).", "r²SCAN single point, 51 runs: from 3 s (48 atoms, 4 k-points) to 11 s (60 atoms, 2×2×2 k-mesh) on 16 vCPUs, summing to 5.3 min.", "r²SCAN single point, 95 runs: from 4 s (36 atoms, 2×2×2 k-mesh) to 43 s (36 atoms, 18 k-points) on 4 vCPUs, summing to 18 min.", "r²SCAN DFPT permittivity and Born charges with their ground state (12 atoms, 81 k-points, further k-points of its own for the field's response): 15 s on 4 vCPUs (AMD EPYC).", "phono3py and FourPhonon, phonon Boltzmann transport with three-phonon scattering and randomly sampled four-phonon processes, after a fit of force constants to given forces (12 atoms, 630 three-phonon q-points): 6.2 min on 16 vCPUs (Intel Xeon).", "Together these used 4.3 vCPU-hours."]}}